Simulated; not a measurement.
{"formula": "AlN", "space_group": "P6_3mc", "property": "point defect", "of": {"defect": "Pt on Al's site"}, "method": {"name": "DD-RSH-CAM supercell at one k-point, with the atoms relaxed from where r²SCAN left them after a search in PBEsol, and corrected for its size, with r²SCAN's changes of energy in a larger supercell of 156 atoms", "program": "VASP 6.6.1, with our DFT code for the band gap and the permittivities, and pydefect 0.10.1 for the correction", "known_error": "Only four levels of V to Ni in semiconductors were checked, which were 0.5 eV from measured ones on average and up to 1.2; those tests had no larger supercell, no relaxation in the hybrid and no 4d or 5d guest. This method failed a later check on impurities of many sorts, though it would have passed without the cases in Ge. It missed 6 of 24 measured levels, and we allowed at most a fifth. With each missed one put at a band edge, it was off by 19% of the gap on average, and a guess of mid-gap by 28%. That leaves out 82 more, which it hadn't settled or hadn't been run for. Of the 17 in hosts other than Ge it missed 3, and was off by 14%, against that guess's 25%."}, "notes": ["Charges from +3 to −3 were calculated, in a supercell of 64 atoms whose images lie 9.6 Å apart. There, at one mean-value k-point, away from Γ, VASP relaxed 31 defect structures with PBEsol, and then, with r²SCAN, the best at each charge that the defect held. A relaxation stops, often at its first step in the second functional, once it is predicted to gain under 4 meV more in the first or 8 meV in the second, and that gain is counted. One that runs out of steps may have up to 50 meV left. The size correction (after Kumagai and Oba) uses a static permittivity of 7.7 to 9.1 by axis.", "Each charge's spin was chosen at a k-point that splits degenerate levels, and in PBEsol unless another came close there, so a higher one may be the true one. Only the nearest neighbours are listed, so longer bonds may be left out.", "Spin–orbit coupling is left out, though it is strong in the 5d shell of Pt, so any level or spin that involves that shell is less sure.", "The remaining notes are on the crystal's structure and ground state.", "The gap in r²SCAN is typically 20 to 30% too narrow, by our tests."], "caution": "Some of these results are doubtful; see the notes after them.", "values": {"host_band_gap_eV": 6.47, "stable_charges": [3, 2, 1, 0, -1, -2, -3], "transition_levels": [{"charges": "+3/+2", "above_valence_band_eV": 0.29, "below_conduction_band_eV": 6.18}, {"charges": "+2/+1", "above_valence_band_eV": 1.01, "below_conduction_band_eV": 5.46}, {"charges": "+1/0", "above_valence_band_eV": 1.98, "below_conduction_band_eV": 4.49}, {"charges": "0/-1", "above_valence_band_eV": 3.42, "below_conduction_band_eV": 3.05}, {"charges": "-1/-2", "above_valence_band_eV": 4.31, "below_conduction_band_eV": 2.16}, {"charges": "-2/-3", "above_valence_band_eV": 5.07, "below_conduction_band_eV": 1.4}], "capture_of_a_carrier": {"charge_before": -1, "captures": "hole", "zero_phonon_line_eV": 3.42, "relaxation_energy_eV": 0.6, "mean_phonon_energy_meV": 78, "huang_rhys_factor": 7.7, "classical_barrier_to_nonradiative_capture_eV": 3.3, "emission_peak_if_radiative_eV": 2.82, "emission_width_at_300_K_eV": 0.54}}, "structure": {"cell": {"a": 3.107, "c": 4.979}, "sites": [["Al", "2b", "1/3", "2/3", 0], ["N", "2b", "1/3", "2/3", 0.3816]], "relaxed_in": "r²SCAN", "starting_structure": "a measured one from the Crystallography Open Database"}, "ground_state": {"method": "r²SCAN", "program": "our DFT code", "energy_above_hull_meV_per_atom": 0, "magnetic_order": "none"}, "notes_on_the_results": {"notes": ["VASP then relaxed the perfect cell and seven of the defect's structures in DD-RSH-CAM, on the same lattice. The perfect cell's atoms hardly moved. The valence-band top is the perfect cell's highest level, moved by r²SCAN's step from its k-point to the true top, and the gap of 6.5 eV is DD-RSH-CAM's by our DFT code. DD-RSH-CAM's share of exact exchange falls from 100% at short range to 24% at long range, which is the inverse of the crystal's electronic permittivity, and is half way between at 0.3 Å.", "With r²SCAN, VASP also relaxed the states that are stable or nearly so in a larger supercell, of 156 atoms whose images lie 12.3 Å apart, and corrected them likewise. That changed their energies by −0.15 eV at +3, −0.02 eV at +2, −0.05 eV at +1, 0.00 eV at 0, +0.02 eV at −1, +0.03 eV at −2 and +0.06 eV at −3. DD-RSH-CAM wasn't run in that cell, and its energies at those charges are given the same changes. A still larger cell might move a level by up to as much again, either way.", "As the Fermi level rises through the gap, the defect's charge goes from +3 to +2, then +1, then 0, then −1, then −2, then −3. (+3/+2) lies 0.29 eV above the valence-band top and 6.18 eV below the conduction-band bottom. (+2/+1) lies 1.01 eV above the valence-band top and 5.46 eV below the conduction-band bottom. (+1/0) lies 1.98 eV above the valence-band top and 4.49 eV below the conduction-band bottom. (0/−1) lies 3.42 eV above the valence-band top and 3.05 eV below the conduction-band bottom. (−1/−2) lies 4.31 eV above the valence-band top and 2.16 eV below the conduction-band bottom. (−2/−3) lies 5.07 eV above the valence-band top and 1.40 eV below the conduction-band bottom.", "Counting from the valence-band top, the study from r²SCAN's energies, in HSE06's gap of 5.6 eV, has (+3/+2) at 0.17 eV; (+2/+1) at 0.87 eV; (+1/0) at 1.83 eV; (0/−1) at 3.04 eV; (−1/−2) at 3.75 eV; (−2/−3) at 4.38 eV. That puts (+3/+2) 5.43 eV, (+2/+1) 4.73 eV, (+1/0) 3.77 eV, (0/−1) 2.56 eV, (−1/−2) 1.85 eV and (−2/−3) 1.22 eV below HSE06's conduction-band bottom.", "At a charge of +1, with two unpaired electrons and 54% of the atoms' spin on one Pt, it has 4 N at 2.00 to 2.04 Å, where Al had 4 N at 1.89 Å. At a charge of 0, with three unpaired electrons and 61% of the atoms' spin on one Pt, it has 4 N at 2.09 Å, where Al had 4 N at 1.89 Å. At a charge of +2, with one unpaired electron and 73% of the atoms' spin on one Pt and one N, it has 4 N at 1.97 to 2.01 Å, where Al had 4 N at 1.89 Å. At a charge of −1, with two unpaired electrons and 69% of the atoms' spin on one Pt, it has 4 N at 2.13 to 2.18 Å, where Al had 4 N at 1.89 Å. At a charge of +3, it has 4 N at 1.91 to 1.98 Å, where Al had 4 N at 1.89 Å.", "The defect's own relaxation in DD-RSH-CAM gained 0.05 eV at +3, 0.03 eV at +2, 0.02 eV at +1, 0.01 eV at 0, 0.05 eV at −1, 0.04 eV at −2 and 0.02 eV at −3.", "At a charge of −1 the defect can capture a hole from the valence-band top, which frees 3.42 eV. The atoms then move, by 1.9 amu^½ Å in mass-weighted distance, and give 0.60 eV to phonons, so the emission peaks at 2.82 eV. Of that relaxation, 0.25 eV is the correction for the cell's size, mostly for the ions' polarisation beyond it. The motion and its forces are only those within the cell. By the forces that set off that motion, the phonons' mean energy is 78 meV, and so the Huang–Rhys factor is 7.7. That makes the band 0.51 eV wide at half its height in the cold, and 0.54 eV at 300 K. The two states' parabolas cross 3.3 eV up, which is the classical barrier to capture without light. Any error in DD-RSH-CAM's gap passes into these energies. Stiff modes rule the phonons' mean energy, so the Huang–Rhys factor is a lower bound. This isn't the light of a transition within Pt's own d or f shells, which wasn't calculated. This hybrid's light wasn't checked against measurement.", "Where Pt has a partly filled d or f shell, its levels are less sure, since its starting structures and spins come from semilocal functionals, and a hybrid too can misplace such a shell. That near the valence-band top, and at so high a charge, (+3/+2) may not lie in the gap at all, given the error of the correction for the cell's size.", "The functionals r²SCAN, HSE06 and DD-RSH-CAM agree that this defect can turn positive (a donor level) or negative (an acceptor level), but not on its charges: in r²SCAN and DD-RSH-CAM it is stable at a charge of +3, +2, +1, 0, −1, −2 and −3; in HSE06 at +2, +1, 0, −1, −2 and −3. A level counts here however deep it is, and needn't dope the crystal. Of the levels that can be compared, (+2/+1) differs most: r²SCAN, HSE06 and DD-RSH-CAM put it 16%, 11% and 16% of the way up their gaps, and differ by 5% of the gap. These results aren't independent: each hybrid starts from r²SCAN's structures and spins and tries no other charge, and r²SCAN takes HSE06's band edges.", "Across a series of dopants on Al's site in this crystal, r²SCAN, HSE06 and DD-RSH-CAM mostly agree on the trend of the levels that all three give as values. Among 11 dopants, 52 pairs of those levels have the same charges and lie at least 5% of the gap apart in some functional, and all three put 49 of these pairs in the same order. That leaves out any level that one of them doesn't settle, on which they may agree less. On whether a dopant can turn positive, negative, both or neither anywhere in the gap, they agree for 10 of the 13 whose stable charges all three give.", "The remaining notes are on the crystal's structure and ground state.", "Only estimates put some other structures of this formula higher, so one may still be lower. They rest partly on a stored DFT result in our DFT code's r²SCAN, and partly on structures that a learned potential relaxed, and DFT didn't."]}, "run_times": {"this_property": ["Our DFT code, r²SCAN DFPT permittivity and Born charges with their ground state (4 atoms, 320 k-points, further k-points of its own for the field's response): 12 s on 4 vCPUs (Intel Xeon).", "Our DFT code, RPA@r²SCAN dielectric matrix at one q-point with its ground state (4 atoms, 18 k-points, 374 empty bands, 150 eV screening cutoff): 3 s on 4 vCPUs (AMD EPYC).", "Our DFT code, DD-RSH-CAM single point (4 atoms, 144 k-points): 3 s on 16 vCPUs (AMD EPYC).", "Our DFT code, r²SCAN single point (4 atoms, 320 k-points): 4 s on 4 vCPUs (AMD EPYC).", "Our DFT code, HSE06 single point (4 atoms, 144 k-points): 3 s on 16 vCPUs (AMD EPYC).", "Our DFT code, r²SCAN single point with band energies (4 atoms, 600 k-points, bands at 4 k-points): 4 s on 4 vCPUs (AMD EPYC).", "Our DFT code, r²SCAN DFPT Γ-point phonons, permittivity and Born charges with their ground state (4 atoms, 320 k-points, further k-points of its own for the field's response): 8 s on 4 vCPUs (Intel Xeon).", "pydefect, finite-size charge corrections, 46 runs: 1 to 4 s each on 4 vCPUs (AMD EPYC), summing to 1.8 min.", "Its runs, timed or not, include those on the perfect crystal, and the semilocal search for the defect's structures."]}}